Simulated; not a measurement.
{"formula": "Ba3Cr2TaO9", "space_group": "Ama2", "property": "magnetic ordering temperature, exchange couplings and magnons", "method": {"name": "r²SCAN+U (U = 1 eV on Cr) fit to collinear orders' energies, with a classical Monte Carlo", "program": "The DFT code and UppASD 6.0.2", "known_error": "On oxides and fluorides with a U it was mostly too low, and came within a quarter of the measured ordering temperature for 7 of 9 in our first test but only 1 of 11 in a second, where it gave 0.1 to 2 times the measured one, and it was far too high for a ferromagnetic iodide."}, "notes": ["These values belong to the calculated collinear order, which may well not be the real one, and another order would have others.", "The couplings are from the energies of collinear orders, with the relaxed crystal held. 17 runs were made, in cells of up to 60 atoms. The k-meshes have 24 to 50 points.", "The Curie–Weiss temperature is much rougher than an ordering temperature, and can have the wrong sign where couplings compete.", "A coupling's neighbours are the number of such pairs that an atom of its first site has, on average.", "With the same couplings, quantum spins S would have mean-field and Curie–Weiss temperatures (S + 1)/S times as large as these classical ones.", "With a U the couplings and magnons may still be too strong. Classical spins order too low, which can hide that in the temperature.", "The values leave out spin–orbit coupling.", "The remaining notes are on the crystal's structure and ground state.", "The crystal's structure is within 0.1 Å of space group P6_3/mmc.", "r²SCAN+U can choose the wrong magnetic order, or give one to a crystal that really has none.", "With a U, an order of the d orbitals can distort a crystal far more than it really does."], "caution": "Some of these results are doubtful; see the notes after them.", "structure": {"cell": {"a": 14.053, "b": 9.918, "c": 5.709}, "sites": [["Ba", "4b", 0.25, 0.0013, 0], ["Ba", "8c", 0.0973, 0.1668, 0.4973], ["Cr", "8c", 0.1584, 0.3341, 0.9995], ["Ta", "4a", 0, 0, 0.9986], ["O", "4b", 0.25, 0.2592, 0.2201], ["O", "4b", 0.25, 0.2621, 0.7822], ["O", "4b", 0.25, 0.4814, 0.997], ["O", "8c", 0.0808, 0.1648, 0.9961], ["O", "8c", 0.0807, 0.4169, 0.2464], ["O", "8c", 0.0808, 0.4177, 0.7435]], "relaxed_in": "r²SCAN+U (U = 1 eV on Cr)", "starting_structure": "a guess, made by putting other elements into another crystal's structure, and relaxing or resizing it with learned potentials"}, "values": {"neel_temperature_K": null, "mean_field_temperature_K": null, "curie_weiss_temperature_K": 327, "model_keeps_the_order": true, "magnon_bandwidth_meV": null, "mean_spins_with_what_they_induce_μB": {"Cr": 2.5}, "chief_couplings": [{"pair": "Cr–Cr", "distance_Å": 2.57, "neighbours": 1, "J_meV": 84.6}]}, "ground_state": {"method": "r²SCAN+U", "program": "dft", "energy_above_hull_meV_per_atom": 13, "magnetic_order": "antiferromagnetic"}, "notes_on_the_results": {"notes": ["Those differ slightly, which adds to the error of any difference between the runs, and can by itself fail a check.", "They are fitted to E = −Σ J e·e over pairs of unit vectors, so a positive J favours parallel spins. There are 7 couplings, out to 6.3 Å, which take in those of longer bonds. Of the couplings, 6 are too small to tell from none, and taken as none. The fit has no separate term for 2 bonds within that reach, the shortest at 6.27 Å, so their couplings are either missing or taken in by others. The fit misses the energies by 5.2 meV per spin, where those energies span 98 meV per spin. So large a misfit could hide weak couplings that matter, so the results are rough.", "All of one atom's couplings add up to: Cr +84.6 meV.", "In the model this order is stable against every small turn, so no spiral, canting or other order lies lower.", "In a classical Monte Carlo (UppASD) it is disordered even at a twenty-fifth of the 327 K of mean field, so no ordering temperature or magnons are given. Its couplings of over a twentieth of the strongest join the spins only into small groups.", "The remaining notes are on the crystal's structure and ground state.", "The crystal's relaxation began in space group P6_3/mmc with 30 atoms in the primitive cell, and didn't keep that symmetry.", "In our tests on oxides of tetravalent or pentavalent Cr, so narrow a gap in r²SCAN with a U was typically a quarter of HSE06's. So it may be several times too narrow, though the only one that we could set against measurement was too wide."]}, "run_times": {"this_property": ["r²SCAN+U single point, 16 runs (spin-polarised): from 31 s (30 atoms, 50 k-points) to 6.3 min (60 atoms, 24 k-points) on 16 vCPUs (AMD EPYC), summing to 32 min.", "r²SCAN+U single point (60 atoms, 24 k-points, spin-polarised): 8.2 min on 16 vCPUs (AMD EPYC).", "UppASD, classical Heisenberg Monte Carlo temperature scan with the model's ground state and spin waves (4 spins and 2 couplings per cell, supercells of some thousands of spins): 7 s on 16 vCPUs (AMD EPYC).", "Together these used 11 vCPU-hours."]}}